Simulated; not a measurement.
{"formula": "NaCaPaO4", "space_group": "Imma", "property": "orbital make-up of the electronic states", "method": {"name": "r²SCAN, with Löwdin's projections of the states", "program": "our DFT code", "known_error": "In our tests on 61 crystals, our DFT code and VASP agreed within 0.05 eV on a centre and 1 point on a share nine times in ten, but another choice of orbitals often changes a share by 10 to 60% of itself, and typically moves a centre by 0.1 eV, or by 0.3 for an early metal's d and 0.7 for a metal's p."}, "notes": ["Our DFT code projects the states on free atoms' orbitals, made orthogonal by Löwdin's method, and our own script averages over energy, so counts and shares are approximate.", "A shell's centre is the mean energy of the middle 80% of its filled states, over all its element's atoms, and its marks are the means around their 10% and 90% points. Its count includes its share of the bonds, so a formally empty shell has one too.", "What a shell has below the lowest energy that is counted, as in the 2s bands of N, O and F, is left out, so its count can be short.", "Energies are from the valence-band top, and states are counted down to −12 eV. A shell may have gaps between its marks, so its centre is a mean and needn't be a level. Weight in a distant band can pull a mark far out, and the centre too.", "In reality the 5f states of Pa are much changed by spin–orbit coupling and by correlation, which are left out, so their figures are only a rough guide.", "The shares of the highest filled and the lowest empty state are means over any states that are degenerate with them. Those within 0.3 eV can differ, since a flatter band nearby can outweigh that state.", "The rest of the states lies in shells that aren't named, such as most elements' outer s, or in no orbital, as between the atoms. Most metals' empty p shells aren't projected on, so their neighbours' counts and shares take in part of that weight.", "The empty d shell of Ca is projected on for the shares, and not for the counts.", "The d shells of Ca and Pa are wide enough to take in part of the neighbours' states, so their weight in the filled states can be too high.", "The remaining notes are on the crystal's structure and ground state.", "Few compounds of Pa have been made, so a missing competing phase is likelier than usual.", "Where empty 5f levels set the gap, that in r²SCAN can be far narrower than a hybrid functional's, and we haven't tested it against measurement.", "With spin–orbit coupling a gap in r²SCAN is usually too narrow, so it needn't be nearer the real one than the gap without."], "values": {"filled_shells": {"Pa 6d": {"electrons_per_atom": 1.6, "centre_eV": -2.6, "lower_mark_eV": -3.3, "upper_mark_eV": -1.3}, "Pa 5f": {"electrons_per_atom": 1.5, "centre_eV": -1.32, "lower_mark_eV": -2.3, "upper_mark_eV": -0.3}, "O 2p": {"electrons_per_atom": 4.9, "centre_eV": -1.65, "lower_mark_eV": -2.9, "upper_mark_eV": -0.5}}, "shares_within_0.3_eV_of_the_valence_band_top_percent": {"O 2p": 75, "Pa 5f": 12, "Ca 3d": 3, "the rest": 10}, "shares_within_0.3_eV_of_the_conduction_band_bottom_percent": {"Pa 5f": 97, "O 2p": 1, "Ca 3d": 1, "the rest": 1}, "shares_of_the_highest_filled_state_percent": {"O 2p": 79, "Pa 5f": 10, "Pa 6d": 1, "the rest": 10}, "shares_of_the_lowest_empty_state_percent": {"Pa 5f": 95, "Ca 3d": 2, "O 2p": 2, "the rest": 1}}, "structure": {"cell": {"a": 6.774, "b": 7.12, "c": 9.643}, "sites": [["Na", "4e", 0, 0.25, 0.6416], ["Ca", "4c", 0.25, 0.25, 0.25], ["Pa", "4a", 0, 0, 0], ["O", "8h", 0, 0.0257, 0.2149], ["O", "8i", 0.2048, 0.25, 0.0055]], "relaxed_in": "r²SCAN", "starting_structure": "a calculated one from the Alexandria database"}, "ground_state": {"method": "r²SCAN", "program": "our DFT code", "energy_above_hull_meV_per_atom": 72, "magnetic_order": "none"}, "run_times": {"this_property": ["Our DFT code, r²SCAN single point with density of states, 2 runs (14 atoms, 5×5×5 k-mesh, 10×10×10 k-mesh for the density of states): 28 to 31 s each on 16 vCPUs (Intel Xeon).", "Of these, the runs added for the analysis of the shells (methods run: r²SCAN) used 8.3 vCPU-minutes.", "Of these, the runs added for the analysis of the band edges (methods run: r²SCAN) used 7.5 vCPU-minutes.", "A calculation may also rest on runs that weren't added for it."]}}